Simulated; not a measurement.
{"series": "Capture at the (+2/+1) level of C_O in α-Al₂O₃, alone and with a neighbouring defect", "what_changes": "the neighbour", "about": "These values are gathered from the members' own records, and the series may have further members that aren't given here. A pair of members is compared in the methods that have both. The methods disagree on it if two put it in opposite orders, each by more than any stated margin, and it's otherwise too close to tell if one is within that margin. Signs are counted likewise. A percentage is null where the mean size is within the margin. Agreement between methods doesn't show that they're right.", "quantities": [{"quantity": "the level above the valence band, in eV", "methods_and_checks": ["DFT, in supercells of 120 to 224 sites, with the screened hybrid HSE06, r²SCAN with 1/ε∞ of exact exchange (DD-r²SCAN), the middle-range hybrid HISS and plain r²SCAN. Each has its own band edges and its own curves, along the line between the two charges' minima. A small v is a vacancy. HSE06's levels passed their lab check, missing 55 measured ones, mostly in Si, Ge and GaN, by 0.13 eV on average (10% of the gap), while HISS's and r²SCAN's failed it. HSE06's differences within a host missed by 0.14 eV, nearly their own mean size, its only three in oxides were about 0.4 eV too shallow, and no gate oxide or silicon nitride was checked."], "members": [{"member": "C_O", "note": "+1 is never the stable charge. Its own record has further notes. In C_O(+2), C has left its site.", "DD-r²SCAN": 3.73, "HISS": 3.43, "r²SCAN": 1.86}, {"member": "C_O–H_i", "note": "+2 is never the stable charge. Its own record has further notes.", "DD-r²SCAN": 3.01, "HISS": 2.53, "r²SCAN": 1.14}, {"member": "C_Al–C_O", "note": "+2 is never the stable charge. +1 is never the stable charge. Its own record has further notes. In C_Al–C_O(+2), C has left its site.", "DD-r²SCAN": 3.89, "HISS": 3.4, "r²SCAN": 1.97}, {"member": "C_O–C_O", "note": "Its own record has further notes. In C_O–C_O(+2), C has left its site.", "DD-r²SCAN": 4.64, "HISS": 4.25, "r²SCAN": 2.78}, {"member": "C_O–N_O", "note": "Its own record has further notes. In C_O–N_O(+2), C has left its site.", "DD-r²SCAN": 4.11, "HISS": 3.79, "r²SCAN": 2.24}, {"member": "C_O–F_O", "note": "Its own record has further notes.", "DD-r²SCAN": 3.48, "HISS": 3.13, "r²SCAN": 1.65}, {"member": "C_O–Mg_Al", "note": "Its own record has further notes. In C_O–Mg_Al(+2), C has left its site. In C_O–Mg_Al(+1), C has left its site.", "DD-r²SCAN": 4.18, "HISS": 3.69, "r²SCAN": 2.23}, {"member": "C_O–Si_Al", "note": "Its own record has further notes.", "DD-r²SCAN": 3.34, "HISS": 3.0, "r²SCAN": 1.5}, {"member": "C_O–Cl_O", "note": "+2 is never the stable charge. Its own record has further notes.", "DD-r²SCAN": 3.24, "HISS": 2.79, "r²SCAN": 1.35}, {"member": "C_O–Ca_Al", "note": "Its own record has further notes. In C_O–Ca_Al(+2), C has left its site. In C_O–Ca_Al(+1), C has left its site. Its +2 is a form that was reached from a neighbouring charge, 0.74 eV (9% of the gap) under the search's, and other members may have such a form uncounted. The search for starts, in HSE06 or r²SCAN, met a state well under its own lowest C_O–Ca_Al(+2), at this charge or another, in which the host had rearranged further or another defect had formed. That state wasn't taken as a start.", "DD-r²SCAN": 4.17, "HISS": 3.69, "r²SCAN": 2.22}, {"member": "C_O–Cu_i", "note": "Its own record has further notes.", "DD-r²SCAN": 3.41, "HISS": 2.97, "r²SCAN": 1.89}, {"member": "C_O–Zn_Al", "note": "Its own record has further notes. In C_O–Zn_Al(+2), C has left its site. In C_O–Zn_Al(+1), C has left its site.", "DD-r²SCAN": 4.19, "HISS": 3.7, "r²SCAN": 2.24}, {"member": "C_O–Ga_Al", "note": "+1 is never the stable charge. Its own record has further notes. In C_O–Ga_Al(+2), C has left its site.", "DD-r²SCAN": 3.83, "HISS": 3.53, "r²SCAN": 1.95}, {"member": "C_O–Ge_Al", "note": "+2 is never the stable charge. Its own record has further notes.", "DD-r²SCAN": 3.35, "HISS": 3.02, "r²SCAN": 1.49}, {"member": "C_O–Zr_Al", "note": "Its own record has further notes. The search for starts, in HSE06 or r²SCAN, met a state well under its own lowest C_O–Zr_Al(+2), at this charge or another, in which the host had rearranged further or another defect had formed. That state wasn't taken as a start.", "DD-r²SCAN": 3.64, "HISS": 3.17, "r²SCAN": 1.75}, {"member": "C_O–La_Al", "note": "+1 is never the stable charge. Its own record has further notes. In C_O–La_Al(+2), C has left its site. In C_O–La_Al(+1), C has left its site."}, {"member": "C_O–Hf_Al", "note": "Its own record has further notes. The search for starts, in HSE06 or r²SCAN, met a state well under its own lowest C_O–Hf_Al(+2), at this charge or another, in which the host had rearranged further or another defect had formed. That state wasn't taken as a start.", "DD-r²SCAN": 3.65, "HISS": 3.17, "r²SCAN": 1.74}]}, {"quantity": "the mean of the two charges' relaxation energies, in eV", "methods_and_checks": ["DFT, in supercells of 120 to 224 sites, with the screened hybrid HSE06, r²SCAN with 1/ε∞ of exact exchange (DD-r²SCAN), the middle-range hybrid HISS and plain r²SCAN. Each has its own band edges and its own curves, along the line between the two charges' minima. A small v is a vacancy. These missed their lab check: 20 in HSE06, mostly in GaN, were too large by 0.17 eV on average (53% of their mean), as an offset and not a factor, though changes within a host were good to 28%."], "members": [{"member": "C_O", "note": "+1 is never the stable charge. Its own record has further notes. In C_O(+2), C has left its site.", "DD-r²SCAN": 3.58, "HISS": 3.64, "r²SCAN": 3.13}, {"member": "C_O–H_i", "note": "+2 is never the stable charge. Its own record has further notes.", "DD-r²SCAN": 2.01, "HISS": 2.0, "r²SCAN": 1.76}, {"member": "C_Al–C_O", "note": "+2 is never the stable charge. +1 is never the stable charge. Its own record has further notes. In C_Al–C_O(+2), C has left its site.", "DD-r²SCAN": 1.63, "HISS": 1.63}, {"member": "C_O–C_O", "note": "Its own record has further notes. In C_O–C_O(+2), C has left its site.", "DD-r²SCAN": 1.64, "HISS": 1.67}, {"member": "C_O–N_O", "note": "Its own record has further notes. In C_O–N_O(+2), C has left its site. HSE06's rests on an extended curve.", "DD-r²SCAN": 3.49, "HISS": 3.53, "r²SCAN": 3.08}, {"member": "C_O–F_O", "note": "Its own record has further notes.", "DD-r²SCAN": 3.72, "HISS": 3.83, "r²SCAN": 3.22}, {"member": "C_O–Mg_Al", "note": "Its own record has further notes. In C_O–Mg_Al(+2), C has left its site. In C_O–Mg_Al(+1), C has left its site.", "DD-r²SCAN": 1.86, "HISS": 1.86, "r²SCAN": 1.71}, {"member": "C_O–Si_Al", "note": "Its own record has further notes.", "DD-r²SCAN": 3.81, "HISS": 3.89, "r²SCAN": 3.28}, {"member": "C_O–Cl_O", "note": "+2 is never the stable charge. Its own record has further notes.", "DD-r²SCAN": 2.0, "HISS": 2.01, "r²SCAN": 1.74}, {"member": "C_O–Ca_Al", "note": "Its own record has further notes. In C_O–Ca_Al(+2), C has left its site. In C_O–Ca_Al(+1), C has left its site. Its +2 is a form that was reached from a neighbouring charge, 0.74 eV (9% of the gap) under the search's, and other members may have such a form uncounted.", "DD-r²SCAN": 2.55, "HISS": 2.55, "r²SCAN": 2.32}, {"member": "C_O–Cu_i", "note": "Its own record has further notes.", "DD-r²SCAN": 1.26, "HISS": 1.25, "r²SCAN": 1.06}, {"member": "C_O–Zn_Al", "note": "Its own record has further notes. In C_O–Zn_Al(+2), C has left its site. In C_O–Zn_Al(+1), C has left its site.", "DD-r²SCAN": 1.74, "HISS": 1.73, "r²SCAN": 1.57}, {"member": "C_O–Ga_Al", "note": "+1 is never the stable charge. Its own record has further notes. In C_O–Ga_Al(+2), C has left its site.", "DD-r²SCAN": 3.62, "HISS": 3.67, "r²SCAN": 3.18}, {"member": "C_O–Ge_Al", "note": "+2 is never the stable charge. Its own record has further notes.", "DD-r²SCAN": 3.96, "HISS": 4.05, "r²SCAN": 3.41}, {"member": "C_O–Zr_Al", "note": "Its own record has further notes.", "DD-r²SCAN": 1.49, "HISS": 1.49, "r²SCAN": 1.35}, {"member": "C_O–La_Al", "note": "+1 is never the stable charge. Its own record has further notes. In C_O–La_Al(+2), C has left its site. In C_O–La_Al(+1), C has left its site."}, {"member": "C_O–Hf_Al", "note": "Its own record has further notes.", "DD-r²SCAN": 1.52, "HISS": 1.52, "r²SCAN": 1.38}]}, {"quantity": "the classical barrier to capturing an electron, in eV, where the level is in the gap and the curves give one under 2.5", "methods_and_checks": ["DFT, in supercells of 120 to 224 sites, with the screened hybrid HSE06, r²SCAN with 1/ε∞ of exact exchange (DD-r²SCAN), the middle-range hybrid HISS and plain r²SCAN. Each has its own band edges and its own curves, along the line between the two charges' minima. A small v is a vacancy. These missed their lab check: half of 16 in HSE06 were 0.12 to 2.3 eV where the measured activation energy is under 0.09, so a high one doesn't show that the real capture is slow."], "members": [{"member": "C_O", "note": "+1 is never the stable charge. Its own record has further notes. In C_O(+2), C has left its site. HSE06's is 0.0 to 0.2, by where the extension begins. r²SCAN's rests on an extended curve."}, {"member": "C_O–H_i", "note": "+2 is never the stable charge. Its own record has further notes. HSE06's is over 2.5."}, {"member": "C_Al–C_O", "note": "+2 is never the stable charge. +1 is never the stable charge. Its own record has further notes. In C_Al–C_O(+2), C has left its site. HSE06's is over 2.5."}, {"member": "C_O–C_O", "note": "Its own record has further notes. In C_O–C_O(+2), C has left its site. HSE06's is not found, as too few points count."}, {"member": "C_O–N_O", "note": "Its own record has further notes. In C_O–N_O(+2), C has left its site. HSE06's, DD-r²SCAN's, HISS's and r²SCAN's rest on an extended curve.", "HISS": 0.0, "r²SCAN": 0.0}, {"member": "C_O–F_O", "note": "Its own record has further notes. HSE06's and r²SCAN's rest on an extended curve.", "r²SCAN": 0.06}, {"member": "C_O–Mg_Al", "note": "Its own record has further notes. In C_O–Mg_Al(+2), C has left its site. In C_O–Mg_Al(+1), C has left its site."}, {"member": "C_O–Si_Al", "note": "Its own record has further notes. HSE06's rests on an extended curve."}, {"member": "C_O–Cl_O", "note": "+2 is never the stable charge. Its own record has further notes. HSE06's is over 2.5."}, {"member": "C_O–Ca_Al", "note": "Its own record has further notes. In C_O–Ca_Al(+2), C has left its site. In C_O–Ca_Al(+1), C has left its site. Its +2 is a form that was reached from a neighbouring charge, 0.74 eV (9% of the gap) under the search's, and other members may have such a form uncounted. HSE06's is over 2.5."}, {"member": "C_O–Cu_i", "note": "Its own record has further notes. HSE06's is over 2.5."}, {"member": "C_O–Zn_Al", "note": "Its own record has further notes. In C_O–Zn_Al(+2), C has left its site. In C_O–Zn_Al(+1), C has left its site.", "r²SCAN": 1.99}, {"member": "C_O–Ga_Al", "note": "+1 is never the stable charge. Its own record has further notes. In C_O–Ga_Al(+2), C has left its site. HSE06's rests on an extended curve."}, {"member": "C_O–Ge_Al", "note": "+2 is never the stable charge. Its own record has further notes. HSE06's rests on an extended curve."}, {"member": "C_O–Zr_Al", "note": "Its own record has further notes. HSE06's is over 2.5."}, {"member": "C_O–La_Al", "note": "+1 is never the stable charge. Its own record has further notes. In C_O–La_Al(+2), C has left its site. In C_O–La_Al(+1), C has left its site. HSE06's is not found, as the level stops moving. In HSE06 and r²SCAN the carrier moves to other atoms on the way to the conduction band, and the curves follow it."}, {"member": "C_O–Hf_Al", "note": "Its own record has further notes. HSE06's is over 2.5."}]}, {"quantity": "the classical barrier to capturing a hole, in eV, where the level is in the gap and the curves give one under 2.5", "methods_and_checks": ["DFT, in supercells of 120 to 224 sites, with the screened hybrid HSE06, r²SCAN with 1/ε∞ of exact exchange (DD-r²SCAN), the middle-range hybrid HISS and plain r²SCAN. Each has its own band edges and its own curves, along the line between the two charges' minima. A small v is a vacancy. These missed their lab check: half of 16 in HSE06 were 0.12 to 2.3 eV where the measured activation energy is under 0.09, so a high one doesn't show that the real capture is slow."], "members": [{"member": "C_O", "note": "+1 is never the stable charge. Its own record has further notes. In C_O(+2), C has left its site.", "r²SCAN": 0.0}, {"member": "C_O–H_i", "note": "+2 is never the stable charge. Its own record has further notes.", "HISS": 0.09}, {"member": "C_Al–C_O", "note": "+2 is never the stable charge. +1 is never the stable charge. Its own record has further notes. In C_Al–C_O(+2), C has left its site.", "r²SCAN": 0.06}, {"member": "C_O–C_O", "note": "Its own record has further notes. In C_O–C_O(+2), C has left its site."}, {"member": "C_O–N_O", "note": "Its own record has further notes. In C_O–N_O(+2), C has left its site. HSE06's is not found, as the level stops moving."}, {"member": "C_O–F_O", "note": "Its own record has further notes.", "r²SCAN": 0.0}, {"member": "C_O–Mg_Al", "note": "Its own record has further notes. In C_O–Mg_Al(+2), C has left its site. In C_O–Mg_Al(+1), C has left its site.", "r²SCAN": 0.05}, {"member": "C_O–Si_Al", "note": "Its own record has further notes.", "r²SCAN": 0.01}, {"member": "C_O–Cl_O", "note": "+2 is never the stable charge. Its own record has further notes. HSE06's is not found, as the level stops moving.", "r²SCAN": 0.0}, {"member": "C_O–Ca_Al", "note": "Its own record has further notes. In C_O–Ca_Al(+2), C has left its site. In C_O–Ca_Al(+1), C has left its site. Its +2 is a form that was reached from a neighbouring charge, 0.74 eV (9% of the gap) under the search's, and other members may have such a form uncounted.", "DD-r²SCAN": 1.29, "HISS": 0.69, "r²SCAN": 0.03}, {"member": "C_O–Cu_i", "note": "Its own record has further notes."}, {"member": "C_O–Zn_Al", "note": "Its own record has further notes. In C_O–Zn_Al(+2), C has left its site. In C_O–Zn_Al(+1), C has left its site.", "DD-r²SCAN": 0.93, "HISS": 0.6, "r²SCAN": 0.09}, {"member": "C_O–Ga_Al", "note": "+1 is never the stable charge. Its own record has further notes. In C_O–Ga_Al(+2), C has left its site.", "r²SCAN": 0.01}, {"member": "C_O–Ge_Al", "note": "+2 is never the stable charge. Its own record has further notes.", "r²SCAN": 0.07}, {"member": "C_O–Zr_Al", "note": "Its own record has further notes."}, {"member": "C_O–La_Al", "note": "+1 is never the stable charge. Its own record has further notes. In C_O–La_Al(+2), C has left its site. In C_O–La_Al(+1), C has left its site."}, {"member": "C_O–Hf_Al", "note": "Its own record has further notes."}]}]}